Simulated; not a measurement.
{"formula": "Fe2BP3O12", "space_group": "P6_3/m", "property": "surface energy and band edges", "of": {"face": "(0 0 0 1)", "termination": "Fe, with 3 O at 0.96 Å beneath it as cut"}, "method": {"name": "r²SCAN+U (U = 2.5 eV on Fe) on a slab, with HSE06 for the band edges that are marked so", "program": "dft", "known_error": "Magnets with a gap are untested, and on ten faces of other crystals ionisation energies were on average 0.8 eV too low in r²SCAN and 0.4 eV off in HSE06, and up to 1.7 and 1.1 too low. No slab in those tests had a U."}, "notes": ["The slab was started in the crystal's magnetic order, and no other was tried at the face.", "The band edges are the crystal's own, and leave out the face's states in the gap.", "The moments are sizes, for each element's outermost atoms, however deep those lie. Each is within a sphere whose radius is about 0.4 of its atom's shortest bond, so a change in that bond at the face changes the value by that alone.", "The cut isn't flat, but goes round some atoms.", "The cut breaks 10.7 Fe–O (2.11 Å) bonds per nm², for the two new faces together.", "With a U, the d or f electrons at a face may have several states, and no other was sought.", "The slab is bare and stoichiometric. A learned potential (PET-OMat) chose its cut and starting positions, from which r²SCAN+U relaxed it, with its middle held. A reconstruction may have been missed.", "The remaining notes are on the crystal's structure and ground state.", "In our tests on oxides, the gap in r²SCAN with a U missed measured ones by 0.5 eV on average, and was about as often too wide as too narrow.", "r²SCAN+U can choose the wrong magnetic order, or give one to a crystal that really has none."], "caution": "Some of these results are doubtful; see the notes after them.", "structure": {"cell": {"a": 8.037, "c": 7.44}, "sites": [["Fe", "4f", "1/3", "2/3", 0.0485], ["B", "2a", 0, 0, 0.25], ["P", "6h", 0.3601, 0.0452, 0.25], ["O", "6h", 0.0577, 0.1903, 0.25], ["O", "6h", 0.1251, 0.5219, 0.25], ["O", "12i", 0.1629, 0.7298, 0.5798]], "relaxed_in": "r²SCAN+U (U = 2.5 eV on Fe)", "starting_structure": "a measured one from the Crystallography Open Database", "slab": {"atoms": 108, "thickness_A": 22.3, "surface_cell": {"a": 8.04, "b": 8.04, "gamma": 120.0}}}, "values": {"surface_energy_J_per_m2": 0.84, "ionisation_energy_eV": 6.24, "electron_affinity_eV": 3.24, "ionisation_energy_hse06_eV": 6.99, "electron_affinity_hse06_eV": 2.88, "gap_at_face_eV": 1.24, "empty_surface_states_below_conduction_bottom_eV": 1.75, "tensile_surface_stress_averaged_over_directions_N_per_m": -0.6, "outer_atoms_move_out_from_slab_middle_A": {"Fe": -0.68}, "moment_within_spheres_of_topmost_atoms_μB": {"Fe": 3.68}, "their_moment_within_spheres_in_the_crystal_μB": {"Fe": 4.02}}, "ground_state": {"method": "r²SCAN+U", "program": "dft", "energy_above_hull_meV_per_atom": 0, "magnetic_order": "antiferromagnetic"}, "notes_on_the_results": {"notes": ["The surface stress isn't converged with thickness: a thinner slab gives -0.8 N/m."]}, "run_times": {"this_property": ["The learned potential PET-OMat, first guess at the structure, which DFT may not use (36 atoms): 16 s on 4 vCPUs (AMD EPYC).", "The learned potential PET-OMat, screening and relaxations of candidate slabs, 6 runs: from 10 s (at most 96 atoms) to 32 min (at most 200 atoms, 10 faces) on 16 vCPUs (AMD EPYC), summing to 51 min.", "r²SCAN+U relaxation in a fixed cell, 7 runs (4 k-points, spin-polarised, cell with vacuum): from 35 s (72 atoms, 8 steps) to 6.9 min (108 atoms, 16 steps) on 16 vCPUs, summing to 24 min.", "r²SCAN+U single point, 13 runs (spin-polarised): from 10 s (36 atoms, 36 k-points) to 4.3 min (216 atoms, 6 k-points, cell with vacuum) on 16 vCPUs (AMD EPYC), summing to 15 min.", "r²SCAN+U single point with band energies, 4 runs (spin-polarised): from 13 s (36 atoms, 3×3×3 k-mesh, bands at 1 k-point) to 9.2 min (216 atoms, 6 k-points, bands at 17 k-points, cell with vacuum) on 16 vCPUs (AMD EPYC), summing to 13 min.", "HSE06 single point with band energies (36 atoms, 3×3×3 k-mesh, bands at 2 k-points, spin-polarised): 1.7 min on 16 vCPUs (AMD EPYC).", "HSE06 single point, 3 runs (spin-polarised, cell with vacuum): from 3.0 min (72 atoms, 4 k-points) to 6.2 min (144 atoms, 2 k-points) on 16 vCPUs (AMD EPYC), summing to 14 min.", "Together these used 32 vCPU-hours.", "These runs were for 4 cuts of its faces together."]}}